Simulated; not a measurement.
{"formula": "Na2BaCuV2O8", "space_group": "C2/c", "property": "magnetic ordering temperature, exchange couplings and magnons", "method": {"name": "r²SCAN+U (U = 3 eV on Cu and 1 eV on V) fit to collinear orders' energies, with a classical Monte Carlo", "program": "The DFT code and UppASD 6.0.2", "known_error": "Our tests had too few crystals with such spins to give its error."}, "notes": ["These values belong to the calculated collinear order, which may well not be the real one, and another order would have others.", "The couplings are from the energies of collinear orders, with the relaxed crystal held. 14 runs were made, in cells of up to 56 atoms. The k-meshes have 12 to 24 points.", "Without a U, this fit gave KCuF₃ five times its measured temperature, so with spins on Cu its temperatures may be far too high.", "The model leaves out anisotropy, which can hold a collinear order against a small gain.", "The Curie–Weiss temperature is much rougher than an ordering temperature, and can have the wrong sign where couplings compete.", "A coupling's neighbours are the number of such pairs that an atom of its first site has, on average.", "With the same couplings, quantum spins S would have mean-field and Curie–Weiss temperatures (S + 1)/S times as large as these classical ones.", "With a U the couplings and magnons may still be too strong. Classical spins order too low, which can hide that in the temperature.", "The remaining notes are on the crystal's structure and ground state.", "In our tests on ten oxides and oxychlorides of divalent Cu, the gap in r²SCAN with a U missed measured ones by 0.4 eV on average, and was from 1.0 too narrow to 0.4 too wide.", "r²SCAN+U can choose the wrong magnetic order, or give one to a crystal that really has none."], "caution": "Some of these results are doubtful; see the notes after them.", "structure": {"cell": {"a": 9.368, "b": 5.705, "c": 14.001, "beta": 92.7}, "sites": [["Na", "8f", 0.1612, 0.4285, 0.0883], ["Ba", "4e", 0, 0.8865, 0.25], ["Cu", "4a", 0, 0, 0], ["V", "8f", 0.1771, 0.422, 0.3715], ["O", "8f", 0.0547, 0.1984, 0.394], ["O", "8f", 0.1275, 0.3249, 0.9232], ["O", "8f", 0.1527, 0.1445, 0.5842], ["O", "8f", 0.1822, 0.472, 0.2531]], "relaxed_in": "r²SCAN+U (U = 3 eV on Cu and 1 eV on V)", "starting_structure": "a measured one from the Crystallography Open Database"}, "values": {"curie_temperature_K": null, "mean_field_temperature_K": null, "curie_weiss_temperature_K": -1.7, "model_keeps_the_order": false, "magnon_bandwidth_meV": null, "mean_spins_with_what_they_induce_μB": {"Cu": 1.0}, "chief_couplings": [{"pair": "Cu–Cu", "distance_Å": 5.48, "neighbours": 2, "J_meV": -0.21}, {"pair": "Cu–Cu", "distance_Å": 5.48, "neighbours": 2, "J_meV": 0.0}, {"pair": "Cu–Cu", "distance_Å": 5.71, "neighbours": 2, "J_meV": -0.01}, {"pair": "Cu–Cu", "distance_Å": 7.0, "neighbours": 2, "J_meV": 0.01}, {"pair": "Cu–Cu", "distance_Å": 8.72, "neighbours": 4, "J_meV": 0.0}, {"pair": "Cu–Cu", "distance_Å": 9.03, "neighbours": 4, "J_meV": 0.0}]}, "measured": ["The measured Néel temperature of its Cu atoms is about 0.25 K, in a field of about 6.9 T, from NMR spin-lattice relaxation, on a polycrystal (Sebastian et al., arXiv:2101.05120, 2021).", "The measured Weiss temperature is about −3 K, by magnetic susceptibility, on a polycrystal (Sebastian et al., arXiv:2101.05120, 2021).", "A measured Weiss temperature is the intercept of a fit, and depends on the range that is fitted and on the crystal field as well as on the exchange.", "Measured: Curie-Weiss temperature -3 K (for Cu, roughly, by magnetic susceptibility, on a polycrystal)."], "ground_state": {"method": "r²SCAN+U", "program": "dft", "energy_above_hull_meV_per_atom": 0, "magnetic_order": "ferromagnetic", "kind_of_order_is_decided_in_this_method": false}, "notes_on_the_results": {"notes": ["They are fitted to E = −Σ J e·e over pairs of unit vectors, so a positive J favours parallel spins. There are 6 couplings, out to 9.0 Å, which take in those of longer bonds. The fit misses the energies by 0.00 meV per spin, where those energies span 0.45 meV per spin. One of the orders lies 0.42 meV per spin below the calculated order.", "All of one atom's couplings add up to: Cu −0.43 meV.", "Cooled in UppASD, the model ends in a spiral or canted state, 0.43 meV per spin below this order. In that state the Cu–Cu pairs at 5.48 Å that are parallel in this order have a mean cosine of 0.00, and the Cu–Cu pairs at 5.71 Å that are parallel in this order have a mean cosine of −1.00.", "In a classical Monte Carlo (UppASD) the cooled state orders at 0.29 K, against 1.7 K in mean field. Since that state isn't the collinear order that was calculated, neither of its temperatures is given as a value. In one direction its order has next to no stiffness, since its layers or chains are hardly coupled or since couplings cancel, and a lone layer or chain of such spins never quite orders. So the Monte Carlo's figure is only an estimate: the temperature at which the order spreads across the finite sample that was simulated, or across one of its layers. Whether and where the real crystal orders would depend on its anisotropy and on quantum fluctuations, which are left out.", "The remaining notes are on the crystal's structure and ground state.", "The magnetic order is undecided, since the lowest states are too close to rank with confidence.", "The gap depends on the order: in r²SCAN+U and on the same k-points, another state, with opposed spins and no net moment, has a gap that is 0.15 eV wider."]}, "run_times": {"this_property": ["r²SCAN+U single point, 14 runs (spin-polarised): from 15 s (28 atoms, 24 k-points) to 61 s (56 atoms, 16 k-points) on 16 vCPUs (AMD EPYC), summing to 9.0 min.", "UppASD, classical Heisenberg Monte Carlo temperature scan with the model's ground state (2 spins and 16 couplings per cell, supercells of some thousands of spins): 33 s on 16 vCPUs (Intel Xeon).", "Together these used 2.5 vCPU-hours."]}}